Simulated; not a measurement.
{"formula": "LiYO2", "space_group": "Pnma", "property": "electric field gradients and quadrupole couplings", "method": {"name": "r²SCAN", "program": "dft", "known_error": "In our tests on 74 crystals, 83 quadrupole couplings of various elements lay typically 10% from the measured ones, and within 25% four times in five, though small ones can be far off."}, "notes": ["The gradients are for atoms at rest. Vzz is the tensor's principal value of largest size. A coupling is the size of eQVzz/h, for the isotope's tabulated quadrupole moment Q (Stone, IAEA, INDC(NDS)-0833, 2021). A site's number counts its element's sites in the structure's order.", "The remaining notes are on the crystal's structure and ground state.", "The gap in r²SCAN is typically 20 to 30% too narrow, by our tests."], "structure": {"cell": {"a": 11.147, "b": 3.372, "c": 5.266}, "sites": [["Li", "4c", 0.0668, 0.25, 0.0956], ["Y", "4c", 0.3597, 0.25, 0.0449], ["O", "4c", 0.0268, 0.25, 0.7421], ["O", "4c", 0.2051, 0.25, 0.3058]], "relaxed_in": "r²SCAN", "starting_structure": "a calculated one from the Open Quantum Materials Database"}, "values": {"sites": {"Li": {"Vzz_1e21_V_per_m2": -0.26, "asymmetry": 0.1, "Vzz_axis": "at 22° to its shortest bond (to O)", "isotope": "7Li", "quadrupole_coupling_size_MHz": 0.255, "highest_NQR_line_MHz": 0.128}, "Y": {"Vzz_1e21_V_per_m2": 3.58, "asymmetry": 0.8}, "O1": {"Vzz_1e21_V_per_m2": 0.78, "asymmetry": 0.06, "isotope": "17O", "quadrupole_coupling_size_MHz": 0.482, "highest_NQR_line_MHz": 0.144}, "O2": {"Vzz_1e21_V_per_m2": 0.68, "asymmetry": 0.56, "isotope": "17O", "quadrupole_coupling_size_MHz": 0.42, "highest_NQR_line_MHz": 0.12}}}, "ground_state": {"method": "r²SCAN", "program": "dft", "energy_above_hull_meV_per_atom": 0, "magnetic_order": "none"}, "notes_on_the_results": {"notes": ["Among the atoms of Li, Vzz lies along 2 different directions."]}, "run_times": {"this_property": ["r²SCAN single point with electric field gradients (16 atoms, 216 k-points): 21 s on 4 vCPUs (Intel Xeon)."]}}